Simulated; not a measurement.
{"formula": "BeAl2SiN4", "space_group": "I-42m", "property": "point defect", "of": {"defect": "Tm on Al's site"}, "method": {"name": "r²SCAN supercell at one k-point, searched from several starting structures in PBEsol, corrected for its size, and set against HSE06's band edges, with the 4f electrons of Tm held in the core, as many as Tm³⁺ has", "program": "VASP 6.6.1, with our DFT code for the band edges and the permittivity, and pydefect 0.10.1 for the correction", "known_error": "This sort of defect wasn't checked systematically, but donors' levels deeper than 0.1 eV were 0.4 eV from measured ones on average, and anion vacancies' 0.6 eV; any level at which the 4f shell of Tm gains or loses an electron is missing, and so is any charge that needs one, and localised holes were up to 0.8 eV too deep; formation energies were 0.5 eV off for Schottky and Frenkel pairs, nearly all in halides, and a like calculation of neutral oxygen vacancies was 0.8 eV off."}, "notes": ["Charges from +2 to −2 were calculated, in a supercell of 96 atoms whose images lie 9.9 Å apart. There, at one mean-value k-point, away from Γ, VASP relaxed twelve defect structures with PBEsol, and then, with r²SCAN, the best at each charge that the defect held. A relaxation stops, often at its first step in the second functional, once it is predicted to gain under 4 meV more in the first or 8 meV in the second, and that gain is counted. One that runs out of steps may have up to 50 meV left. The size correction (after Kumagai and Oba) uses a static permittivity of 8.1 to 8.8 by axis.", "Aligned by the mean electrostatic potential, HSE06's valence-band top lies 0.69 eV below r²SCAN's, and its conduction-band bottom 0.03 eV below r²SCAN's, whose gap is 4.03 eV with the supercell's settings. Unless it is said below, a deep level stays put while those edges move, so its depth changes by that edge's shift.", "The 4f electrons of Tm are held in the core, so any band edge, level or trapping that they would bring is left out.", "The remaining notes are on the crystal's structure and ground state.", "The gap in r²SCAN is typically 20 to 30% too narrow, by our tests."], "caution": "Some of these results are doubtful; see the notes after them.", "structure": {"cell": {"a": 4.22, "c": 8.446}, "sites": [["Be", "2a", 0, 0, 0], ["Al", "4d", 0, 0.5, 0.25], ["Si", "2b", 0, 0, 0.5], ["N", "8i", 0.2435, 0.2435, 0.3831]], "relaxed_in": "r²SCAN", "starting_structure": "a calculated one from the Alexandria database"}, "values": {"host_band_gap_eV": 4.69, "stable_charges": [1, 0], "transition_levels": [{"charges": "+1/0", "above_valence_band_eV": 0.83, "below_conduction_band_eV": 3.86, "kind": "hole localised at the defect"}], "formation_energy_with_fermi_level_at_valence_band_top_eV": {"+1": 2.05, "0": 2.88, "-1": 8.41}, "formation_energy_with_fermi_level_in_mid_gap_eV": 2.88, "growth_for_these_energies": {"favours_the_defect": "most", "chemical_potentials_from_elements_at_0_K_eV": {"Tm": -3.24, "Al": -2.23}, "in_equilibrium_with": ["the phases into which the crystal would decompose, in its place", "solid AlN from the Materials Project", "solid TmN from the Materials Project"]}, "unpaired_electrons_outside_4f_shells": {"+1": 1, "0": 0}, "capture_of_a_carrier": {"charge_before": 1, "captures": "electron", "zero_phonon_line_eV": 3.86, "relaxation_energy_eV": 0.76, "mean_phonon_energy_meV": 82, "huang_rhys_factor": 9.3, "classical_barrier_to_nonradiative_capture_eV": 3.15, "emission_peak_if_radiative_eV": 3.1, "emission_width_at_300_K_eV": 0.61}}, "ground_state": {"method": "r²SCAN", "program": "our DFT code", "energy_above_hull_meV_per_atom": 50, "magnetic_order": "none"}, "notes_on_the_results": {"notes": ["At the level (+1/0) the hole is localised on and around one N (one with 1 Al, 1 Be, 1 Si and 1 Tm neighbours). Its energy is taken from the orbital that it empties, in the distorted cell with that orbital filled, since r²SCAN would spread it out, and moves with the valence-band top from r²SCAN to HSE06.", "At a charge of 0, it has 4 N at 2.10 Å, where Al had 4 N at 1.87 Å. At a charge of +1 the defect has the localised hole. 43% of its orbital is on one N, with 31% on one Tm nearby. The N's bond to Si, of 1.73 Å, lengthens by 0.06 Å, its bond to Be, of 1.77 Å, lengthens by 0.05 Å, its bond to Al, of 1.85 Å, lengthens by 0.07 Å, and its bond to Tm, of 2.10 Å, lengthens by 0.04 Å.", "These energies put the crystal 50 meV per atom above its competing phases of other formulas, so it is taken as level with them, which narrows the chemical potentials' range or fixes them.", "At a charge of +1 the defect can capture an electron from the conduction-band bottom, which frees 3.86 eV. The atoms then move, by 2.2 amu^½ Å in mass-weighted distance, and give 0.76 eV to phonons, so the emission peaks at 3.10 eV. Of that relaxation, 0.22 eV is the correction for the cell's size, mostly for the ions' polarisation beyond it. The motion and its forces are only those within the cell. By the forces that set off that motion, the phonons' mean energy is 82 meV, and so the Huang–Rhys factor is 9.3. That makes the band 0.59 eV wide at half its height in the cold, and 0.61 eV at 300 K. The two states' parabolas cross 3.2 eV up, which is the classical barrier to capture without light. Any error in HSE06's gap passes into these energies. Stiff modes rule the phonons' mean energy, so the Huang–Rhys factor is a lower bound. This isn't the light of a transition within Tm's own d or f shells, which wasn't calculated. In our tests in GaN, this method's emission peaks were 0.15 to 0.9 eV too low.", "By this method a hole also traps itself in the perfect crystal, by 0.34 eV, so no more than the rest of its depth binds it to the defect.", "With the Fermi level at the valence-band top, the formation energy is 3.48 eV at a charge of +2. By these runs that charge is never stable, and in a larger cell the defect may not keep it.", "N₂ is taken as no richer than at 1000 K and 1 bar, and all else is at 0 K. No growth is in equilibrium with so unstable a crystal. Its own atoms' chemical potentials are on average 0.05 eV higher than those that are used, and one element's may be many times that, which would shift the formation energies, but not the levels. The supercell's shape and volume were held, and the strain around this Tm reaches its images, so the formation energies may be too high or too low.", "At a charge of −1, where it isn't stable, the last carriers may be the band's own, which only so small a cell holds near the defect. An electron that might trap itself beside it wasn't sought. Only the nearest neighbours are listed, so longer bonds may be left out. HSE06 often makes so wide a gap too narrow, by a few tenths of an eV or, in the widest, by over 2 eV, so levels may lie further from one edge or both than is given, and one just inside the true gap may be missed. The edges' error also passes into the formation energies of charged states, and of those with a shallow or localised carrier."]}, "run_times": {"this_property": ["Our DFT code, r²SCAN single point (8 atoms, 128 k-points): 5 s on 4 vCPUs (Intel Xeon 6975P-C).", "Our DFT code, HSE06 single point with band energies (8 atoms, 75 k-points, bands at 1 k-point): 6 s on 16 vCPUs (Intel Xeon Platinum 8488C).", "Our DFT code, r²SCAN single point with band energies (8 atoms, 245 k-points, bands at 4 k-points): 7 s on 4 vCPUs (Intel Xeon Platinum 8259CL).", "Our DFT code, r²SCAN DFPT Γ-point phonons, permittivity and Born charges with their ground state (8 atoms, 128 k-points, further k-points of its own for the field's response): 20 s on 4 vCPUs (Intel Xeon Platinum 8124M).", "pydefect, finite-size charge corrections, 17 runs: 2 to 6 s each on 4 vCPUs (AMD EPYC), summing to 50 s.", "Its runs, timed or not, include those on the perfect crystal, and any on an element, but not those behind its hull of competing phases."]}}